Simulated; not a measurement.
{"reaction": "NbCl4(NEt2) → NbCl4 + NEt2", "what": "Loss of NEt2 from tetrachloro(diethylamido)niobium as a radical, in the gas", "ligands": {"NEt2": "diethylamido"}, "about": "Each species is calculated as one uncharged molecule in vacuum, in its lowest form found, whatever its form in a real solid, liquid or vapour. Molecules are chosen to fill series, and some have never been made.", "series": ["Loss of X from NbCl4X as a radical, in the gas", "Loss of NEt2 from Nb(NEt2)Z4 as a radical, in the gas"], "method": {"program": "The DFT code, in Gaussian basis sets, with all electrons and scalar relativity (X2C).", "structures": "Shapes, conformers and spins were searched with the learned potential OrbMol-v2. The lowest few of each spin were then relaxed in PBE0-D3(BJ), which also gave the harmonic vibrations. That used x2c-TZVPPall on C and H, and the energies' basis on other atoms.", "energies": "Single points on those structures, each with a search for lower electronic states, in x2c-TZVPPall (quadruple zeta from K on) with added diffuse functions, and with no counterpoise correction. Open shells are unrestricted, and so is a singlet where that lowers it. Each species has the spin that is lowest in ωB97M-V, which is the main method. ωB97M(2) is a double hybrid. Its second-order term can fail badly for a partly filled d shell, above all in the first row.", "CCSD(T)": "On restricted Hartree–Fock orbitals, in x2c-TZVPPall, plus MP2's change on going to x2c-QZVPPall with added diffuse functions. Hf to Hg instead have cc-pwCVTZ-PP and cc-pwCVQZ-PP, with core potentials. The valence is correlated, with any shells just under it, and the rest is frozen. It isn't extrapolated to a complete basis.", "thermal_terms": "An ideal gas at 1 bar, of rigid rotors with PBE0-D3(BJ)'s unscaled harmonic vibrations. The entropy of modes under about 100 cm⁻¹ is damped by Grimme's formula. Only one conformer counts, so entropies and free energies of floppy molecules are rough. All the methods share these terms, and the spin–orbit shift.", "charges_and_bond_orders": "Intrinsic charges and spin populations come from the DFT code's own form of intrinsic atomic orbitals, and bond orders are Wiberg–Mayer indices in similar orbitals.", "spin_orbit_coupling": "Its shift is that of self-consistent two-component PBE0, in a triple-zeta basis with spin–orbit core potentials on heavy atoms. A light degenerate radical has its first-order lowering instead, and a free F, Cl or Br atom has its hydride's shift plus that lowering (an atom's from the DFT code's built-in PBE atom)."}, "check_against_measurements": "This reaction counts as unchecked, as the check had too few cases like it. On 30 measured transition metals' bond enthalpies (nearly all to F, Cl or methyl, and none of them to Zr or Hf), ωB97M-V is off by a mean of 18 kJ/mol (4.8%), and passes the marks that were set beforehand.", "check_of_the_search": "Of 139 random reactions that were searched again, with 2.5 times the effort and other random starts, 0 of 263 species and 2 of 32 saddles came out over 4 kJ/mol lower. The largest fall in a barrier was 41 kJ/mol (13%). The reaction enthalpies moved by a mean of 0.1 kJ/mol (0.04%). That leaves out 1 whose repeat hadn't ended.", "doubts": ["Some of these results are doubtful; see the notes after them."], "products_less_reactants": {"enthalpy_at_298_K_kJ_per_mol": {"ωB97M-V": 232.9, "PBE0-D3(BJ)": 236.9, "r²SCAN-D4": 240.6, "ωB97M(2)": 260.2, "CCSD(T)": 261.0}, "agreement": "The 5 values agree on its sign. They span 28 kJ/mol, or 12% of ωB97M-V's.", "its_parts_kJ_per_mol": {"ωB97M-V electronic energy": 246.3, "spin–orbit shift": -0.2, "PBE0-D3(BJ) zero-point energy": -14.7, "heating to 298 K": 1.5}, "PBE0-D3(BJ)_entropy_at_298_K_J_per_mol_K": 200, "ωB97M-V_Gibbs_energy_at_1_bar_kJ_per_mol": {"298 K": 173, "500 K": 133, "700 K": 93}, "D3(BJ)_dispersion's_part_of_PBE0's_value_kJ_per_mol": 30.0}, "the_broken_bond_in_PBE0-D3(BJ)": {"ligand": "NEt2", "distances_Å": {"Nb–N": 1.887}, "bond_order": 1.28, "relaxed_force_constant_N_per_m": 424, "ligand's_intrinsic_charge_e": 0.05, "ligand's_Bader_charge_e": -0.21, "electronic_energy_to_part_the_unrelaxed_fragments_kJ_per_mol": 403, "their_relaxation_afterwards_kJ_per_mol": {"the rest": -132, "the ligand": -20}}, "ceilings_on_the_rate": {"method": "A rough ceiling, as no path was searched: the equilibrium constant, times the rate at which the two products would rejoin if every collision of hard spheres 5 Å across did so, and at most kT/h. A barrier to rejoining, a change of spin or the need to line up makes the real rate lower, perhaps by powers of ten. It's the forward rate alone, in the high-pressure limit, so a small molecule at a reactor's pressure can be far slower, and a surface far faster. The rates aren't checked against measurements, and an error of 10 kJ/mol changes one 8-fold at 300 °C. The methods share their entropies, whose error can be tenfold too, and isn't in the spread.", "200 °C": {"log10_of_the_rate_per_s": {"ωB97M-V": -5.5, "PBE0-D3(BJ)": -6.0, "r²SCAN-D4": -6.4, "ωB97M(2)": -8.5, "CCSD(T)": -8.6}, "spread_across_methods_in_powers_of_ten": 3.1, "in_ωB97M-V": {"set_by": "the products' parting", "ΔH_kJ_per_mol": 231, "log10_of_the_prefactor_of_exp(−ΔH/RT)_per_s": 20.0}}, "300 °C": {"log10_of_the_rate_per_s": {"ωB97M-V": -1.1, "PBE0-D3(BJ)": -1.5, "r²SCAN-D4": -1.8, "ωB97M(2)": -3.6, "CCSD(T)": -3.7}, "spread_across_methods_in_powers_of_ten": 2.6, "in_ωB97M-V": {"set_by": "the products' parting", "ΔH_kJ_per_mol": 230, "log10_of_the_prefactor_of_exp(−ΔH/RT)_per_s": 19.9}}, "400 °C": {"log10_of_the_rate_per_s": {"ωB97M-V": 2.0, "PBE0-D3(BJ)": 1.7, "r²SCAN-D4": 1.4, "ωB97M(2)": -0.1, "CCSD(T)": -0.2}, "spread_across_methods_in_powers_of_ten": 2.2, "in_ωB97M-V": {"set_by": "the products' parting", "ΔH_kJ_per_mol": 229, "log10_of_the_prefactor_of_exp(−ΔH/RT)_per_s": 19.8}}}, "species": [{"species": "NbCl4(NEt2)", "name": "tetrachloro(diethylamido)niobium", "formula": "C4H10Cl4NNb", "spin": "singlet", "starts_relaxed": {"by the learned potential": 32, "by DFT, until clearly higher": 3}, "in_PBE0-D3(BJ)": {"bonds_to_the_centre": [{"ligand": "Cl", "count": 2, "distances_Å": {"Nb–Cl": 2.304}, "bond_order": 0.96, "relaxed_force_constant_N_per_m": 200, "ligand's_intrinsic_charge_e": -0.31}, {"ligand": "Cl", "count": 2, "distances_Å": {"Nb–Cl": 2.349}, "bond_order": 0.83, "relaxed_force_constant_N_per_m": 178, "ligand's_intrinsic_charge_e": -0.38}, {"ligand": "NEt2", "count": 1, "distances_Å": {"Nb–N": 1.887}, "bond_order": 1.28, "relaxed_force_constant_N_per_m": 424, "ligand's_intrinsic_charge_e": 0.05}], "angles_degrees": {"Cl–Nb–Cl": [87, 88, 135, 169], "Cl–Nb–N": [95, 113]}, "centre's_charge_e": {"intrinsic": 1.34, "Bader": 2.45}, "dipole_moment_D": 5.43, "highest_filled_level_eV": -7.92, "orbital_gap_eV": 4.46, "zero_point_energy_kJ_per_mol": 380.2, "entropy_at_298_K_J_per_mol_K": 515, "strongest_harmonic_infrared_bands_[cm⁻¹,km/mol]": [[376, 212], [387, 43], [419, 146], [929, 64], [1025, 55]], "atoms_Å": "Nb 0.000 0.000 0.000; Cl -0.407 1.574 -1.632; Cl 1.296 1.623 1.097; Cl -0.983 -1.611 -1.398; Cl 1.683 -1.521 0.402; C -3.188 -1.696 1.610; C -1.754 -1.318 1.929; N -1.357 -0.055 1.310; C -2.041 1.163 1.737; C -1.786 1.494 3.195; H -3.339 -1.743 0.531; H -3.405 -2.679 2.030; H -3.899 -0.988 2.036; H -1.593 -1.241 3.008; H -1.079 -2.096 1.569; H -1.691 1.983 1.108; H -3.110 1.050 1.534; H -2.255 2.448 3.437; H -2.206 0.739 3.862; H -0.716 1.578 3.387"}}, {"species": "NbCl4", "name": "niobium tetrachloride", "formula": "Cl4Nb", "spin": "doublet", "⟨S²⟩_in_ωB97M-V": 0.753, "starts_relaxed": {"by the learned potential": 16, "by DFT, until clearly higher": 5}, "in_PBE0-D3(BJ)": {"bonds_to_the_centre": [{"ligand": "Cl", "count": 4, "distances_Å": {"Nb–Cl": 2.266}, "bond_order": 1.05, "relaxed_force_constant_N_per_m": 267, "ligand's_intrinsic_charge_e": -0.29}], "angles_degrees": {"Cl–Nb–Cl": [106, 118]}, "centre's_charge_e": {"intrinsic": 1.18, "Bader": 2.12}, "centre's_intrinsic_spin_population": 0.91, "dipole_moment_D": 0.0, "highest_filled_level_eV": -6.36, "orbital_gap_eV": 2.58, "zero_point_energy_kJ_per_mol": 13.0, "entropy_at_298_K_J_per_mol_K": 378, "strongest_harmonic_infrared_bands_[cm⁻¹,km/mol]": [[109, 4], [415, 103], [442, 233]], "atoms_Å": "Nb 0.000 0.000 0.000; Cl 0.593 -2.025 -0.827; Cl -2.192 0.345 0.462; Cl 0.523 1.496 -1.620; Cl 1.076 0.185 1.986"}}, {"species": "NEt2", "name": "diethylaminyl radical", "formula": "C4H10N", "smiles": "CC[N]CC", "spin": "doublet", "⟨S²⟩_in_ωB97M-V": 0.754}], "notes_on_the_results": {"doubts": ["ωB97M-V's reaction energy is 28 kJ/mol below CCSD(T)'s 274 (both electronic), so the main value is unsure."]}, "run_times": ["search over shapes, conformers and spins, with the learned potential OrbMol-v2, 3 runs (5 to 20 atoms): 23 to 200 s each on 4 vCPUs (AMD EPYC).", "PBE0-D3(BJ) relaxations and vibrations, in the DFT code (20 atoms): 844 s on 8 vCPUs (AMD EPYC).", "single points in four functionals, with PBE0's charges and bond orders, in the DFT code (20 atoms): 266 s on 8 vCPUs (AMD EPYC).", "PBE0-D3(BJ) relaxations and vibrations, in the DFT code, 2 runs (5 to 15 atoms): 48 to 1,064 s each on 4 vCPUs (AMD EPYC).", "single points in four functionals, with PBE0's charges and bond orders, in the DFT code, 2 runs (5 to 15 atoms): 64 to 100 s each on 4 vCPUs (AMD EPYC).", "PBE0 single points without and with spin–orbit coupling, in the DFT code (20 atoms): 47 s on 8 vCPUs (AMD EPYC).", "CCSD(T) in a triple-zeta basis, and MP2 in a quadruple-zeta one, in the DFT code (20 atoms): 30 s on one H200.", "PBE0 single points without and with spin–orbit coupling, in the DFT code, 2 runs (5 to 15 atoms): 57 s each on 4 vCPUs (AMD EPYC).", "CCSD(T) in a triple-zeta basis, and MP2 in a quadruple-zeta one, in the DFT code (5 atoms): 465 s on 8 vCPUs (AMD EPYC).", "CCSD(T) in a triple-zeta basis, and MP2 in a quadruple-zeta one, in the DFT code (15 atoms): 129 s on 16 vCPUs (AMD EPYC).", "PBE0-D3(BJ) single points of the two unrelaxed fragments, in the DFT code (5 atoms): 13 s on 8 vCPUs (AMD EPYC)."]}